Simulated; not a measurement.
{"formula": "BaSn4Bi2", "space_group": "C2/m", "property": "Mössbauer parameters", "of": {"nucleus": "119Sn"}, "method": {"name": "r²SCAN+rVV10", "program": "dft", "known_error": "In our tests its isomer shifts missed 27 measured ones by 0.12 mm/s on average, and its splittings were typically a quarter off, and too large for tin(II)."}, "notes": ["The parameters are for atoms at rest. Velocities are for the γ ray of 23.87 keV. The splitting has the sign of eQVzz, for the excited level's tabulated quadrupole moment Q of −132 mb (Stone, IAEA, INDC(NDS)-0833, 2021). A site's number counts its element's sites in the structure's order.", "The isomer shift is against CaSnO₃ or SnO₂, from the density at the nucleus by a straight line that is fitted to the measured shifts of 27 sites. How well it ranks similar crystals hasn't been tested.", "Spin–orbit coupling is left out, which can move the gradients at and beside Sn and Bi. In our tests it moved some heavy elements' by next to nothing, and Bi's in Bi₂Se₃ by over half."], "values": {"sites": {"Sn1": {"isomer_shift_mm_per_s": 2.84, "quadrupole_splitting_mm_per_s": 0.87, "Vzz_1e21_V_per_m2": -10.4, "asymmetry": 0.27, "Vzz_axis": "at 22° to its shortest bond (to Bi)"}, "Sn2": {"isomer_shift_mm_per_s": 2.7, "quadrupole_splitting_mm_per_s": 1.53, "Vzz_1e21_V_per_m2": -18.1, "asymmetry": 0.34, "Vzz_axis": "at 41° to its shortest bond (to Sn)"}}, "mean_isomer_shift_mm_per_s": 2.77}, "structure": {"cell": {"a": 12.633, "b": 4.338, "c": 8.152, "beta": 104.61}, "sites": [["Ba", "2a", 0, 0, 0], ["Sn", "4i", 0.1486, 0, 0.4496], ["Sn", "4i", 0.4405, 0, 0.3188], ["Bi", "4i", 0.255, 0, 0.8462]], "relaxed_in": "r²SCAN+rVV10", "starting_structure": "a calculated one from the Alexandria database"}, "ground_state": {"method": "r²SCAN+rVV10", "program": "dft", "energy_above_hull_meV_per_atom": 140, "magnetic_order": "none"}, "notes_on_the_results": {"notes": ["By Löwdin's projections, Sn1's valence shell holds 1.67 s and 2.30 p electrons, of which the p orbital along the axis of Vzz holds 0.85 electrons, and the two across it 0.73 each on average; Sn2's valence shell holds 1.60 s and 2.40 p electrons, of which the p orbital along the axis of Vzz holds 0.93 electrons, and the two across it 0.73 each on average. These counts move charge from anions to cations, so they compare only between sites with like neighbours, and to about 0.03 electron. In our tests such counts followed large changes of a gradient, but not always those of about 10%. In a few test crystals an s electron was worth about +3.6 mm/s of shift, and a p electron −0.4."]}, "run_times": {"this_property": ["r²SCAN+rVV10 single point with electric field gradients, 2 runs (7 atoms): 19 s (972 k-points) and 28 s (1,920 k-points) on 16 vCPUs (AMD EPYC).", "r²SCAN+rVV10 single point (7 atoms, 480 k-points): 17 s on 16 vCPUs (AMD EPYC).", "Together these used 17 vCPU-minutes."]}}